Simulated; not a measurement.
{"what": "The passage of one Ar atom from the gas through graphene with a divacancy whose 4 rim atoms each carry one H.", "series": ["Gases through graphene with a divacancy whose 4 rim atoms each carry one H (the gas changes)", "Ar through openings in graphene (the opening changes)"], "method": "Plane-wave PAW DFT in VASP 6.6.1, with Gaussian smearing of 0.05 eV, and a correction of the energy for the cell's dipole. Structures, and every value that names no other method, are from r²SCAN+rVV10 on a shifted 2×2 k-mesh, at its own lattice constant. Structures, paths and vibrations are on quicker settings (450 eV, coarser grids and softer datasets), and the values under energies are single points at 500 eV. At each minimum and top the next lower total moment was tried too. So was the next higher, if the free guest and the empty sheet have that much, if moments were opposed, or if the gap for turning a spin was under 1.2 eV. Where a low-lying state had two or more unpaired electrons on separate atoms, one start with those opposed was tried as well. The values of HSE06+D3(BJ), rev-vdW-DF2, RPBE+D3(0) are single points at those structures, from r²SCAN+rVV10's lowest spin state and any of another total within 0.4 eV, and not their own minima or saddles. D3 is added by the library dftd3, with no three-body term. Each value under energies includes the change that r²SCAN+rVV10 gave on a shifted 4×4 k-mesh. The periodic cell is neutral, with one guest, and the sheet free-standing, with no substrate or field. Spin is collinear, with no spin–orbit coupling. Energies are static, with no zero-point or thermal terms, except where they say so.", "search": "The learned potential PET-MAD-S 1.6 proposed the structures. It relaxed the gas from 36 random places and turns within the sheet, each at a fixed height and within 2.1 Å of the defect's middle, and from ten above it. From 1 of the lowest of those in which the gas and the sheet stayed whole, it pulled the gas out to both sides, which gave 1 whole way through. r²SCAN+rVV10 followed the lowest from end to end, by our own optimiser: each image was relaxed across the path, with a spring to its proposed place, and the saddles of any highest humps were then converged with no spring. A saddle's order was tested only in the gas's own vibrations. Minima were relaxed in r²SCAN+rVV10 with every atom free and the cell fixed. No way was tried on which the gas comes out in pieces or changes atoms with the sheet, and reactions weren't searched for, so a lower route or minimum may exist.", "lab_check": "This kind missed four of its five marks against measurements, in r²SCAN+rVV10, one of them only for want of two rates. The barriers out of bilayer silica's cage for Ar, Kr and Xe are 1% under, 11% over and 22% over those that we infer from release temperatures on Ru (Zhong et al., Adv. Funct. Mater. 29, 1806583), so their rise from Ar to Xe is 57% too steep. Ten wells on graphene are 19% deeper in all than values scaled from graphite's, and neon's twice as deep. Three wells' heights are within 4%. Of twelve measured limits on rates through perfect sheets, ten are met, and for two we have no rate. We found no measured barrier for a known vacancy, boundary or hole, so those are unchecked.", "known_errors": "The search can miss a lower path or minimum. Eight random cases were searched again, harder and from another seed: seven gave the same within 2 meV, and one a top 16% higher. In cells 1.8 times as large, three cases on graphene and h-BN had tops and wells within 7%. The other functionals are at the main one's lattice constant, so part of their spread is strain. In graphene and h-BN, RPBE gains about 0.8 eV for each Å by which the sheet's bonds lengthen in all, which can be most of a low barrier, and rev-vdW-DF2 a third of that. On the chalcogenides that turns the relaxations' noise into up to 0.01 eV, or all of helium's well. ", "definitions": "Energies count from the free, relaxed gas and the empty sheet, unless they say otherwise. The path runs from above the sheet to below it. A height is that of the gas's centre of mass over the sheet's middle plane, as that lies about the opening. A well is a minimum in which the gas is whole, and none of its atoms lies within 1.2 times their covalent radii's sum of one of the sheet's. A minimum that fails that test counts as bonded, but for a noble gas's. The energy that is simply called the well's is that of the lowest before the path's first hump, or where the faces are alike, of any deeper one after its last, whose mirror image would come first. One within the opening is any between the first and last humps, and can lie outside the sheet. The contacts are the shortest, and the tightest for the atoms' covalent radii, and needn't be whole shells. An element's widening is the mean move, away from the gas and within the sheet's plane, of its atom that is nearest to the gas and any up to 0.3 Å further.", "empty_sheet": {"cell": "C70H4", "lattice_constant_A": 2.456, "faces_are_alike": true, "widest_straight_channel_radius_to_the_nuclei_A": 1.35, "buckling_A": 1.18, "cell_moment_muB": 0, "about": "It was relaxed from the lowest form that an earlier search, in our DFT code, had found from starts near the plain cut. One whose atoms have hopped to other sites could be lower.", "largest_move_as_the_opening_relaxed_A": 1.49}, "free_gas": {"moment_muB": 0}, "energies": {"top_over_the_free_gas_eV": {"r²SCAN+rVV10": 6.3, "HSE06+D3(BJ)": 6.54, "rev-vdW-DF2": 5.83, "RPBE+D3(0)": 5.97}, "well_over_the_free_gas_eV": {"r²SCAN+rVV10": -0.126, "HSE06+D3(BJ)": -0.12, "rev-vdW-DF2": -0.12, "RPBE+D3(0)": -0.111}, "top_over_the_well_eV": {"r²SCAN+rVV10": 6.43, "HSE06+D3(BJ)": 6.66, "rev-vdW-DF2": 5.95, "RPBE+D3(0)": 6.08}}, "agreement": {"top_over_the_free_gas": "The 4 functionals span 0.71 eV (11% of r²SCAN+rVV10's value), and agree on the sign.", "well_over_the_free_gas": "The 4 functionals span 0.015 eV (12% of r²SCAN+rVV10's value), and agree on the sign."}, "the_gas's_vibrations_per_cm": {"about": "Harmonic, with the sheet held still, and negative where imaginary. Those under about 100 are within the noise.", "at_the_top": [286, 379], "along_the_path": -77}, "what_zero_point_energy_would_add_to_the_top_eV": 0.041, "rates": {"about": "Passages a second through one opening, from the gas at 1 bar, by harmonic transition-state theory with no tunnelling: the prefactor times exp(−top/kT). The prefactor has the ideal gas's free energy, and its vibrations and zero-point energy, free and at the top, with the sheet held still and soft or imaginary modes taken as at least 50 cm⁻¹. It counts one saddle, however many alike there are, and assumes that the opening is empty, so it's rough, by a factor of ten or more. A method whose rate would exceed that at which the gas arrives at the channel is left out.", "at_25_C": {"the_gas's_entropy_J_per_mol_K": 155, "log10_of_arrivals_per_s": 8.1, "log10_of_the_prefactor_per_s": 5.3, "log10_of_the_rate_per_s": {"r²SCAN+rVV10": -101.2, "HSE06+D3(BJ)": -105.3, "rev-vdW-DF2": -93.3, "RPBE+D3(0)": -95.6}, "spread_in_decades": 12.0}, "at_400_C": {"the_gas's_entropy_J_per_mol_K": 172, "log10_of_arrivals_per_s": 8.0, "log10_of_the_prefactor_per_s": 5.5, "log10_of_the_rate_per_s": {"r²SCAN+rVV10": -41.6, "HSE06+D3(BJ)": -43.4, "rev-vdW-DF2": -38.1, "RPBE+D3(0)": -39.2}, "spread_in_decades": 5.3}}, "well_before_the_top": {"height_A": 2.82, "from_the_axis_A": 1.91, "closest_contacts_A": ["Ar to C 3.48", "Ar to C 3.48", "Ar to H 3.17", "Ar to H 3.17", "Ar to C 3.76", "Ar to C 3.76"], "bader_charge_e": 0.0, "largest_move_of_a_sheet_atom_A": 0.01, "cell_moment_muB": 0}, "top_of_the_path": {"height_A": 0.0, "from_the_axis_A": 0.0, "closest_contacts_A": ["Ar to C 2.40", "Ar to C 2.40", "Ar to C 2.40", "Ar to C 2.40", "Ar to H 2.23", "Ar to H 2.23"], "bader_charge_e": 0.02, "widening_A": {"C": 0.15, "H": 0.35}, "largest_move_of_a_sheet_atom_A": 0.94, "cell_moment_muB": 0, "energy_of_deforming_the_sheet_alone_eV": 3.36}, "path": {"about": "In r²SCAN+rVV10 on the quicker settings and the coarser mesh, with the smearing's entropy. Here energies count from the first image, in which the gas is already near the sheet, at about -0.05 eV from the free gas. The images include the saddles that were climbed. The others are only roughly relaxed, on springs, and can lie a few per cent over those. Of two humps that mirror each other only one was climbed.", "images_height_A": [3.87, 3.34, 2.81, 2.63, 2.2, 1.67, 1.25, 0.9, 0.49, 0.0, -0.36, -0.78, -1.17, -1.52, -2.06, -2.52, -2.81, -3.34, -3.87], "images_eV": [0.0, -0.04, -0.07, -0.06, 0.14, 1.06, 2.91, 4.62, 5.81, 6.31, 6.03, 5.03, 3.45, 1.54, 0.31, -0.04, -0.07, -0.04, 0.0], "saddles": [{"height_A": 0.0, "eV": 6.31}]}, "structures": {"about": "Cartesian positions in Å, from r²SCAN+rVV10, of the guest and then of 24 of the sheet's atoms about its way.", "cell": [[14.737, 0.0, 0.0], [-7.368, 12.762, 0.0], [0.0, 0.0, 14.0]], "empty": ["C -1.83 2.49 0.25", "C -0.62 1.86 0.59", "C -1.84 3.91 0.17", "C 0.62 -1.86 -0.59", "C 1.83 -2.49 -0.25", "C 1.92 0.40 0.59", "C 3.07 -0.34 0.25", "C 0.61 2.52 0.53", "C 1.87 1.79 0.53", "C 0.62 3.92 0.31", "C 3.05 -1.76 0.00", "C 3.08 2.50 0.31", "C -4.30 -0.36 -0.17", "C -3.08 -2.50 -0.31", "C -3.07 0.34 -0.25", "C -1.92 -0.40 -0.59", "C -3.05 1.76 0.00", "C -0.62 -3.92 -0.31", "C -1.87 -1.79 -0.53", "C -0.61 -2.52 -0.53", "H -1.03 0.14 -0.87", "H -0.64 0.82 0.87", "H 1.03 -0.14 0.87", "H 0.64 -0.82 -0.87"], "well_before_the_top": ["Ar -0.95 -1.65 2.81", "C -1.83 2.49 0.25", "C -0.62 1.86 0.59", "C -1.84 3.91 0.17", "C 0.62 -1.87 -0.60", "C 1.83 -2.49 -0.25", "C 1.92 0.40 0.58", "C 3.07 -0.34 0.25", "C 0.61 2.52 0.53", "C 1.87 1.79 0.53", "C 0.62 3.92 0.31", "C 3.05 -1.76 0.00", "C 3.09 2.50 0.31", "C -4.30 -0.36 -0.17", "C -3.08 -2.50 -0.31", "C -3.07 0.34 -0.25", "C -1.92 -0.40 -0.60", "C -3.05 1.76 0.00", "C -0.62 -3.92 -0.31", "C -1.87 -1.79 -0.54", "C -0.61 -2.52 -0.54", "H -1.03 0.14 -0.88", "H -0.64 0.82 0.86", "H 1.03 -0.14 0.86", "H 0.64 -0.82 -0.88"], "top_of_the_path": ["Ar 0.00 0.00 0.00", "C -1.82 2.49 0.43", "C -0.68 2.00 1.13", "C -1.83 3.91 0.26", "C 0.68 -2.00 -1.13", "C 1.82 -2.49 -0.43", "C 2.07 0.42 1.13", "C 3.07 -0.33 0.43", "C 0.62 2.58 1.01", "C 1.92 1.83 1.01", "C 0.63 3.94 0.57", "C 3.01 -1.74 0.00", "C 3.10 2.52 0.57", "C -4.30 -0.38 -0.26", "C -3.10 -2.52 -0.57", "C -3.07 0.33 -0.43", "C -2.07 -0.42 -1.13", "C -3.01 1.74 0.00", "C -0.63 -3.94 -0.57", "C -1.92 -1.83 -1.01", "C -0.62 -2.58 -1.01", "H -1.39 0.15 -1.74", "H -0.82 1.13 1.74", "H 1.39 -0.15 1.74", "H 0.82 -1.13 -1.74"]}, "run_times": ["r²SCAN+rVV10 relaxations of the perfect sheet's unit in VASP, at eight lattice constants (2 atoms): 292 s on 8 vCPUs (AMD EPYC).", "r²SCAN+rVV10 relaxation in VASP, with any trials of other spin states, 5 runs (74 to 75 atoms): 674 to 7,595 s each on 16 vCPUs (AMD EPYC, Intel Xeon).", "a search for resting places and paths, by the learned potential PET-MAD-S 1.6 (75 atoms): 360 s on 8 vCPUs (AMD EPYC).", "r²SCAN+rVV10 relaxation of one image across its path, in VASP, 19 runs (75 atoms): 228 to 643 s each on 16 vCPUs (AMD EPYC, Intel Xeon).", "r²SCAN+rVV10 search for a saddle in VASP, with the guest's vibrations and any trials of other spin states there (75 atoms): 2,437 s on 16 vCPUs (AMD EPYC).", "single points in VASP, with any trials of other spin states, by r²SCAN+rVV10, rev-vdW-DF2, RPBE+D3(0), 3 runs (74 to 75 atoms): 2,755 to 5,109 s each on 16 vCPUs (AMD EPYC).", "single points in VASP, with any trials of other spin states, by r²SCAN+rVV10, HSE06+D3(BJ), 3 runs (74 to 75 atoms): 1,516 to 1,882 s each on 32 vCPUs (AMD EPYC, Intel Xeon).", "single points in VASP, with any trials of other spin states, by r²SCAN+rVV10 (74 atoms): 1,197 s on 16 vCPUs (AMD EPYC).", "single points in VASP, with any trials of other spin states, by r²SCAN+rVV10, rev-vdW-DF2, RPBE+D3(0) (1 atoms): 249 s on 8 vCPUs (AMD EPYC).", "single points in VASP, with any trials of other spin states, by r²SCAN+rVV10, HSE06+D3(BJ) (1 atoms): 208 s on 8 vCPUs (AMD EPYC).", "single points in VASP, with any trials of other spin states, by r²SCAN+rVV10 (1 atoms): 88 s on 8 vCPUs (AMD EPYC)."]}